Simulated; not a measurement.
{"material": "amorphous Sn₅₁In₂₃Hf₁₇Zn₉ oxide", "nominal_atomic_percent": {"Hf": 6.08, "In": 8.23, "O": 64.22, "Sn": 18.25, "Zn": 3.22}, "how_its_cells_were_made": "The learned potential PET-MAD-S 1.6 cooled 6 melts of about 98 atoms (starting temperature 3600 to 4000 K) at 78 to 250 K/ps, with its pressure corrected to DFT's, to 45% of their starting temperature, and then to 300 K in a few ps. VASP, in r²SCAN+rVV10 without spin, then relaxed each glass's atoms and volume at 0 K. Springs kept the hot anions from pairing. So fast a quench leaves more disorder than a real glass has, and the composition may really crystallise or unmix.", "cells": 6, "density": {"method": "The volume that VASP's r²SCAN+rVV10 gave after the learned potential's quench.", "known_error": "It was 4% from the measured density (root mean square) in 45 oxide glasses and dense films.", "g_per_cm3": 7.04}, "thermal_conductivity": {"method": "Calculated by the harmonic theory of Allen and Feldman, in r²SCAN+rVV10 without spin, by our plane-wave PAW DFT code. That relaxed each cell's atoms again at its volume, to 0.003 eV/Å, and found its force constants by perturbation theory, at 500 eV and Γ. They were interpolated to 4×4×4 wavevectors, with the long-ranged forces of the Born charges. A mode's diffusivity sums its couplings to the others by the heat flux, and we gave that sum's delta function a Gaussian's standard deviation of 1 to 1.1 meV, which is four spacings of the lower half of the modes. The modes have Bose–Einstein statistics, and the structure is frozen at every temperature. Anharmonicity, the long free paths of sound waves, any electrons' heat and a film's interfaces are left out.", "known_error": "It usually reads low, and it failed its check on films. For about 55 bulk oxide glasses at room temperature, it gave a median 0.8 of the measured value, and 0.65 to 1.1 for eight in ten. About a quarter of those were measured as diffusivities, which we multiplied by our own heat capacities. For 19 oxide and nitride films the median was 0.8 too, but that range was 0.5 to 1.6, and it predicted the changes between one laboratory's films no better than assuming none. In–Zn and In–Ga–Zn oxides read 0.45 to 0.75, and no oxide of Hf or Zr could be checked. Other temperatures are nearly unchecked, and the cold values can be much lower still, as Si₃N₄'s was at 100 K.", "numerical_tests": "In tests on three to fourteen oxide cells each, other k-points, a higher cutoff or HSE06 moved the value at 300 K by under 2%. Twice the atoms moved Al₂O₃'s by 2%, and SiO₂'s by −1 ± 8%. VASP's force constants, with our own sum, agreed within 3% in two cells.", "at_300_k_w_per_m_k": 0.801, "its_standard_error_over_the_cells": 0.02, "by_cell_at_300_k_w_per_m_k": {"1": 0.754, "2": 0.795, "3": 0.786, "4": 0.83, "5": 0.883, "6": 0.757}, "thermal_diffusivity_at_300_k_mm2_per_s": 0.324, "by_temperature_w_per_m_k": {"100 K": 0.429, "150 K": 0.574, "200 K": 0.677, "250 K": 0.75, "300 K": 0.801, "400 K": 0.864, "500 K": 0.899, "600 K": 0.919}}, "minimum_thermal_conductivity": {"method": "Cahill and Pohl's formula, for comparison, with the speeds of sound from Voigt's averages of VASP's r²SCAN+rVV10 elastic constants. For those a learned potential proposed how the ions follow a strain.", "known_error": "For about 75 oxides and nitrides, the value at 300 K was a median 1.0 times the measured one, and 0.7 to 1.6 for eight in ten. Such cells' Young's moduli average about a fifth under the measured ones, so the speeds are probably a tenth low.", "longitudinal_and_transverse_speeds_km_per_s": [4.99, 2.55], "at_300_k_w_per_m_k": 0.92, "at_high_temperature_w_per_m_k": 1.0}, "thermodynamics": {"method": "Our harmonic sums over the same r²SCAN+rVV10 modes of our DFT code, at constant volume.", "known_error": "They weren't checked against measurements. They leave out anharmonicity, expansion, the glass transition and the configurational entropy.", "heat_capacity_j_per_g_k": {"100 K": 0.152, "150 K": 0.223, "200 K": 0.279, "250 K": 0.321, "300 K": 0.351, "400 K": 0.39, "500 K": 0.412, "600 K": 0.425}, "vibrational_entropy_at_300_k_j_per_k_and_mole_of_atoms": 20.7, "zero_point_energy_mev_per_atom": 66.0}, "vibrations": {"method": "Our sums over the same harmonic r²SCAN+rVV10 modes and Allen–Feldman diffusivities of our DFT code, with the cells pooled. A participation ratio is 1 where all atoms share a mode's energy equally.", "known_error": "They weren't checked against measurements. In four cells of various glasses, VASP's wavenumbers agreed within about 5 cm⁻¹ (root mean square). So small a cell describes the lowest band poorly, and overstates a localised mode's participation ratio.", "columns": ["per cent of the modes", "their mean diffusivity in mm²/s", "per cent of the conductivity at 300 K", "their mean participation ratio at Γ", "per cent of the infrared intensity at Γ, by the Born charges of every cell"], "by_wavenumber_per_cm": {"0 to 50": [1.7, 0.882, 6.0, 0.17, 0.3], "50 to 100": [8.1, 0.475, 15.3, 0.26, 0.9], "100 to 150": [10.9, 0.413, 17.7, 0.31, 1.9], "150 to 200": [9.8, 0.379, 14.2, 0.37, 4.1], "200 to 250": [9.1, 0.304, 10.2, 0.39, 7.2], "250 to 300": [7.7, 0.246, 6.6, 0.37, 7.9], "300 to 350": [6.1, 0.224, 4.6, 0.31, 9.8], "350 to 400": [5.4, 0.229, 3.9, 0.27, 10.9], "400 to 450": [6.3, 0.237, 4.3, 0.27, 13.7], "450 to 500": [6.7, 0.268, 4.7, 0.28, 11.5], "500 to 550": [6.5, 0.277, 4.4, 0.28, 11.3], "550 to 600": [5.4, 0.267, 3.2, 0.25, 7.7], "600 to 650": [5.1, 0.232, 2.4, 0.22, 4.8], "650 to 700": [4.2, 0.203, 1.5, 0.19, 3.0], "700 to 750": [3.9, 0.121, 0.7, 0.12, 2.6], "750 to 800": [2.3, 0.066, 0.2, 0.06, 1.6], "800 to 850": [0.6, 0.041, 0.0, 0.04, 0.6], "850 to 900": [0.1, 0.036, 0.0, 0.01, 0.2]}}, "dielectric_response": {"method": "Perturbation theory in r²SCAN+rVV10 by our DFT code, on a shifted 2×2×2 mesh, with the ions' part from the harmonic modes at Γ. One soft mode can dominate that part in a cell, so these are medians over every cell.", "known_error": "These weren't themselves checked against measurements. In 356 oxide cells both constants were a median 2% above those of a method in VASP, whose static constant erred by about 25% against measured oxides. That one was 1.6 to 1.8 times too high for five of nine films with much La or Zr, and only 0.4 to 0.6 of the four highest measured constants, those of Nb₂O₅, SrTa₂O₆, LaLuO₃ and a bismuth borate.", "electronic_dielectric_constant": 4.3, "static_dielectric_constant": 15.8, "mean_born_charges_e": {"Hf": 4.9, "In": 3.35, "O": -2.17, "Sn": 4.1, "Zn": 2.23}}, "notes_on_the_results": {"remarks": ["2 of the 6 melts showed Bragg peaks at first, and ended amorphous only when cooled again, faster."]}, "run_times": ["r²SCAN+rVV10 relaxation, perturbation theory with a field and Allen–Feldman sums in our DFT code, 6 runs (98 to 100 atoms): 650 to 678 s each on 16 vCPUs (AMD EPYC)."]}